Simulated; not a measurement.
{"formula": "BiO(IO3)", "space_group": "Pca2_1", "property": "point defect", "of": {"defect": "S on O's site", "site": ["O", "4a", 0.1531, 0.7017, 0.227]}, "method": {"name": "HSE06 supercell at one k-point, with the atoms held where r²SCAN+rVV10 left them after a search in PBEsol, and corrected for its size", "program": "VASP 6.6.1, with our DFT code for the band gap and the permittivities, and pydefect 0.10.1 for the correction"}, "notes": ["Charges from +4 to −2 were calculated, in a supercell of 96 atoms whose images lie 11.4 Å apart. There, at one mean-value k-point, away from Γ, VASP relaxed 27 defect structures with PBEsol, and then, with r²SCAN+rVV10, the best at each charge that the defect held. A relaxation stops, often at its first step in the second functional, once it is predicted to gain under 4 meV more in the first or 8 meV in the second, and that gain is counted. One that runs out of steps may have up to 50 meV left. The size correction (after Kumagai and Oba) uses a static permittivity of 17 to 41 by axis. Of three sites it is on the one that is lowest at a charge of 0, by 0.19 and 0.59 eV in PBEsol. Its other charges were started only there, and on another site its levels may differ. Of the four sites that O has, only three were calculated.", "No charge more positive than +4 was calculated, though it may reach one, so a level may be missing. An electron that might trap itself beside it wasn't sought. Only the nearest neighbours are listed, so longer bonds may be left out.", "In such a compound of Bi, HSE06's gap may be too wide as well as too narrow, and the levels' depths err with it.", "The remaining notes are on the crystal's structure and ground state.", "Without spin–orbit coupling, a wide gap in r²SCAN+rVV10 of an oxide of Bi is typically within about 10% of the measured edge of absorption.", "With spin–orbit coupling a gap in r²SCAN+rVV10 is usually too narrow, so it needn't be nearer the real one than the gap without."], "caution": "Some of these results are doubtful; see the notes after them.", "values": {"host_band_gap_eV": 3.54, "stable_charges": null, "transition_levels": [{"charges": "+4/+2", "above_valence_band_eV": 1.34, "below_conduction_band_eV": 2.2}, {"charges": "+2/0", "above_valence_band_eV": 2.04, "below_conduction_band_eV": 1.51}, {"charges": "0/-2", "above_valence_band_eV": null, "below_conduction_band_eV": null}]}, "structure": {"cell": {"a": 5.621, "b": 11.016, "c": 5.702}, "sites": [["Bi", "4a", 0.016, 0.1102, 0], ["I", "4a", 0.0021, 0.368, 0.4776], ["O", "4a", 0.1177, 0.2189, 0.3859], ["O", "4a", 0.1531, 0.7017, 0.227], ["O", "4a", 0.2398, 0.001, 0.7359], ["O", "4a", 0.2418, 0.4315, 0.1342]], "relaxed_in": "r²SCAN+rVV10", "starting_structure": "a measured one from the Crystallography Open Database"}, "ground_state": {"method": "r²SCAN+rVV10", "program": "our DFT code", "energy_above_hull_meV_per_atom": 0, "magnetic_order": "none"}, "notes_on_the_results": {"notes": ["VASP then ran HSE06 on eight of the defect's structures and on the perfect cell, with the atoms held. Those are the states that were stable in r²SCAN or might become so, and the hybrid hasn't tested any other charge. The valence-band top is the perfect cell's highest level, moved by r²SCAN's step from its k-point to the true top, and the gap of 3.5 eV is HSE06's by our DFT code. These values leave out spin–orbit coupling, which narrows the ground state's gap by 0.23 eV.", "The study in r²SCAN has these doubts. At a charge of −2, but for the move of the conduction-band bottom to HSE06's, electrons are bound hardly more deeply than in the perfect crystal, if at all, and may lie on the host. So that charge isn't counted. Whether a charge more negative than 0 is stable isn't known, since that turns on an energy that this method can't give. The hybrid ran only on its structures, so a level beside a charge of −2 isn't settled here either.", "As the Fermi level rises through the gap, the defect's charge seems to go from +4 to +2, then 0, then −2. (+4/+2) lies 1.34 eV above the valence-band top and 2.20 eV below the conduction-band bottom. It takes more than one electron at once (negative U), and there the charge +3 lies 0.70 eV higher. (+2/0) lies 2.04 eV above the valence-band top and 1.51 eV below the conduction-band bottom. It takes more than one electron at once (negative U), and there the charge +1 lies 0.58 eV higher. (0/−2) isn't settled, and came out 3.18 eV above the valence-band top and 0.37 eV below the conduction-band bottom. It takes more than one electron at once (negative U), and there the charge −1 lies 0.27 eV higher.", "Counting from the valence-band top, the study from r²SCAN+rVV10's energies, in the same gap, has (+4/+2) at 1.27 eV; (+2/0) at 1.94 eV; (0/−2) at 3.03 eV. Not all of that study's levels are settled.", "At a charge of 0, it has 2 I at 2.34 to 2.69 Å and 1 Bi at 2.86 Å, where O had 2 I at 1.84 to 2.54 Å and 1 Bi at 2.76 Å. At a charge of −2, it has 1 I at 2.38 Å, 1 Bi at 2.73 Å and 1 O at 2.85 Å, where O had 2 I at 1.84 to 2.54 Å and 1 Bi at 2.76 Å (of which 1 I is now 3.06 Å away), and lies 1.4 Å off the site, and one O atom has moved 1.0 Å away from the defect's site. At a charge of +2, it has 2 O at 1.47 Å, where O had 1 I at 1.84 Å (of which 1 I is now 2.56 Å away), and lies 1.5 Å off the site, and one I atom has moved 1.3 Å off its site. At a charge of +4, it has 2 O at 1.48 Å, where O had 1 I at 1.84 Å (of which 1 I is now 2.58 Å away), and lies 1.5 Å off the site, and one I atom has moved 1.4 Å away from the defect's site.", "At a charge of +4, HSE06 leaves a force of 1.3 eV/Å, net of any in the perfect cell, on an atom, so that state might gain up to some tenths of an eV by relaxing."], "on_the_method": {"known_error": "This sort of defect wasn't checked systematically, but donors' levels deeper than 0.1 eV were 0.3 eV from measured ones on average, and anion vacancies' 0.5 eV."}}, "run_times": {"this_property": ["Our DFT code, r²SCAN single point (24 atoms, 24 k-points): 15 s on 4 vCPUs (AMD EPYC).", "Our DFT code, r²SCAN single point (24 atoms, 120 k-points): 10 s on 16 vCPUs (AMD EPYC).", "Our DFT code, r²SCAN single point with band energies, 3 runs (24 atoms, 24 k-points): from 13 s (bands at 48 k-points) to 21 s (bands at 61 k-points) on 16 vCPUs, summing to 54 s.", "Our DFT code, HSE06 single point with band energies (24 atoms, 24 k-points, bands at 4 k-points): 2.8 min on 16 vCPUs (AMD EPYC).", "Our DFT code, r²SCAN single point with band energies (24 atoms, 75 k-points, bands at 4 k-points): 31 s on 4 vCPUs (AMD EPYC).", "Our DFT code, r²SCAN DFPT Γ-point phonons, permittivity and Born charges with their ground state (24 atoms, 24 k-points, further k-points of its own for the field's response): 1.8 min on 16 vCPUs (AMD EPYC).", "Our DFT code, r²SCAN DFPT Γ-point phonons with their ground state (24 atoms, 100 k-points): 3.3 min on 16 vCPUs (AMD EPYC).", "pydefect, finite-size charge corrections, 41 runs: 2 to 5 s each on 4 vCPUs, summing to 99 s.", "Its runs, timed or not, include those on the perfect crystal, and the semilocal search for the defect's structures."]}}